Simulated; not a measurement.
{"formula": "HgS", "space_group": "P3_221", "property": "Seebeck coefficient against doping and temperature", "of": {"carriers": "electrons"}, "method": {"name": "Boltzmann equation at a constant relaxation time, on HSE06's bands with spin–orbit coupling, as our own script fitted them to its levels and r²SCAN's", "program": "The DFT code and BoltzTraP2 26.3.1", "known_error": "In our only tests with gaps over 1 eV in r²SCAN, on three oxides and TiCoSb, whose gaps reach 2.2 eV, it fell short of all 14 measured coefficients, typically by a third. Our checks add no k-points between the lines that a note describes, so a value can occasionally be off by several times what they show, above all where many bands cross near an edge, as in a supercell."}, "notes": ["Each mass is that of one parabolic band with as many electrons and the same conductivity or Seebeck coefficient.", "The values without an axis are for grains of all orientations side by side.", "While one sign of carrier conducts, the coefficient depends on how the relaxation time changes with energy, and not on its length. The second set of values has scattering in proportion to the density of states, which in doped crystals missed measurements by more, nearly always falling short, and sometimes had the wrong sign.", "Doping only moves the Fermi level in the static crystal's bands, which is crude at 10²¹ per cm³. Phonon drag and polarons are left out, and whether the crystal can be so doped or so heated isn't calculated.", "The remaining notes are on the crystal's structure and ground state.", "The gap in r²SCAN+rVV10 is typically 20 to 30% too narrow, by our tests."], "caution": "Some of these results are doubtful; see the notes after them.", "structure": {"cell": {"a": 4.161, "c": 9.533}, "sites": [["Hg", "3a", 0.277, 0, "2/3"], ["S", "3b", 0.5075, 0, "1/6"]], "relaxed_in": "r²SCAN+rVV10", "starting_structure": "a measured one from the Crystallography Open Database"}, "values": {"net_doping_per_cm3": [1e+18, 1e+19, 1e+20, 1e+21], "seebeck_coefficient_microvolt_per_K": {"300 K": [-410, -217, -66, null], "600 K": [-495, -298, -123, null], "900 K": [-553, -356, -176, null]}, "seebeck_coefficient_with_scattering_by_density_of_states_microvolt_per_K": {"300 K": [-376, -186, -49, null], "600 K": [-457, -262, -88, null], "900 K": [-500, -303, -116, null]}, "seebeck_coefficient_by_axis_microvolt_per_K": {"a": {"300 K": [-415, -222, -68, null], "600 K": [-500, -303, -126, null], "900 K": [-557, -361, -179, null]}, "c": {"300 K": [-406, -213, -63, null], "600 K": [-489, -293, -119, null], "900 K": [-548, -351, -173, null]}}, "conductivity_over_relaxation_time_1e18_per_ohm_m_s": {"300 K": [0.058, 0.59, 6.3, null], "600 K": [0.061, 0.61, 6.3, null], "900 K": [0.062, 0.62, 6.3, null]}, "conductivity_over_relaxation_time_by_axis_1e18_per_ohm_m_s": {"a": {"300 K": [0.045, 0.46, 5.1, null], "600 K": [0.048, 0.49, 5.2, null], "900 K": [0.05, 0.5, 5.2, null]}, "c": {"300 K": [0.086, 0.86, 8.5, null], "600 K": [0.085, 0.85, 8.4, null], "900 K": [0.085, 0.85, 8.4, null]}}, "fermi_level_above_the_conduction_band_bottom_eV": {"300 K": [-0.06, 0.01, 0.15, null], "600 K": [-0.17, -0.04, 0.14, null], "900 K": [-0.3, -0.11, 0.12, null]}, "conductivity_mass_in_electron_masses": {"300 K": [0.48, 0.48, 0.45, null], "600 K": [0.46, 0.46, 0.45, null], "900 K": [0.46, 0.46, 0.45, null]}, "seebeck_mass_in_electron_masses": {"300 K": [0.52, 0.52, 0.48, null], "600 K": [0.51, 0.5, 0.5, null], "900 K": [0.53, 0.53, 0.56, null]}, "highest_power_factor_over_relaxation_time_1e10_W_per_m_K2_s": {"300 K": 6.3, "600 K": 22, "900 K": 42}, "doping_at_that_power_factor_per_cm3": {"300 K": 7e+20, "600 K": 8e+20, "900 K": 8e+20}, "seebeck_coefficient_at_that_power_factor_microvolt_per_K": {"300 K": -37, "600 K": -68, "900 K": -92}, "with_a_coefficient_of_at_least_100_microvolt_per_K": {"highest_power_factor_over_relaxation_time_1e10_W_per_m_K2_s": {"300 K": 3.3, "600 K": 9.6, "900 K": 40}, "doping_at_that_power_factor_per_cm3": {"300 K": 3e+19, "600 K": 1e+20, "900 K": 7e+20}, "seebeck_coefficient_at_that_power_factor_microvolt_per_K": {"300 K": -134, "600 K": -102, "900 K": -100}}, "gap_of_these_bands_eV": 2.19}, "ground_state": {"method": "r²SCAN+rVV10", "program": "dft", "energy_above_hull_meV_per_atom": 0, "magnetic_order": "none"}, "notes_on_the_results": {"notes": ["The bands are r²SCAN's, corrected by a fit to HSE06's own levels at 48 k-points. Near the edges the fit misses a point that is left out of it by about 3 meV, on average.", "The bands have a gap of 2.19 eV, against a gap of 1.64 eV in r²SCAN with spin–orbit coupling.", "Within 0.3 eV of their bottom, the conduction bands have minima at Γ (one valley).", "The sums count the calculated bands' states within 1.2 eV of the band edges, with BoltzTraP2's limit on the Fermi function's argument (fd._FD_XMAX) set to 60. For the second set, our script finds the mean squared velocity at each energy in bins of 0.005 meV, on up to eight randomly shifted k-meshes.", "BoltzTraP2 interpolated the bands from 318 k-points that symmetry leaves distinct, and misses further points near the edges by about 1 meV. The crystal's lattice planes lie up to 9.5 Å apart, so each k-point near a band edge was put on a line of 16 across the zone, at right angles to those planes. As a check, the sums were repeated with lines of half as many, and with a Fourier series that is smoother from one line to the next, each time with other random shifts. That changes the given tables of Seebeck coefficients and conductivities by 2% or less, with a coefficient's size taken as at least 86 μV/K and at most 500.", "A null Seebeck coefficient at one doping is where the Fermi level would lie over 0.5 eV beyond the gap, which wasn't calculated.", "The highest power factor is sought among the dopings of 10¹⁷ to 10²¹ per cm³ that give the coefficient the carriers' own sign, and leave the Fermi level within 0.5 eV of the gap. At 300, 600 and 900 K it is still rising at one of those limits. At 300, 600 and 900 K its coefficient is under 100 μV/K in size, so the carriers' own conduction of heat would leave a poor thermoelectric."]}, "run_times": {"this_property": ["r²SCAN single point, 2 runs (6 atoms): 4 s (72 k-points) and 8 s (300 k-points) on 4 vCPUs (Intel Xeon).", "r²SCAN single point with band energies, 3 runs (6 atoms, 72 k-points): from 7 s (bands at 12 k-points) to 16 s (bands at 69 k-points) on 4 vCPUs (Intel Xeon), summing to 32 s.", "r²SCAN+SOC single point with band energies, 4 runs (6 atoms, 72 k-points): from 16 s (bands at 40 k-points) to 24 s (bands at 106 k-points) on 16 vCPUs, summing to 82 s.", "r²SCAN+SOC single point with band energies, 2 runs (6 atoms, 72 k-points): 48 s (bands at 18 k-points) and 52 s (bands at 7 k-points) on 4 vCPUs (Intel Xeon).", "Gaussian-process model of a hybrid's correction to the bands, 3 runs: 1 to 2 s each on 4 vCPUs (AMD EPYC), summing to 5 s.", "HSE06+SOC single point with band energies, 2 runs (6 atoms, 36 k-points, light settings): 2.5 min (bands at 18 k-points) and 5.0 min (bands at 23 k-points) on 16 vCPUs.", "BoltzTraP2, band interpolation and Boltzmann transport, 3 runs (6 atoms, 12 bands): from 31 s to 38 s (both of those: 318 irreducible k-points) on 4 vCPUs (AMD EPYC), summing to 1.7 min.", "BoltzTraP2, band interpolation and search for valleys (6 atoms, 12 bands, 112 irreducible k-points): 4 s on 4 vCPUs (AMD EPYC).", "Together these used 2.6 vCPU-hours."]}}